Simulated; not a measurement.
{"formula": "Ca2Ni2Si", "space_group": "Fdd2", "property": "relaxed structure and formation energy", "method": {"name": "r²SCAN", "program": "dft", "known_error": "On alloys and other crystals with few anions or none in our tests, it missed measured formation enthalpies by 0.05 eV per atom and volumes by 1.5% on average. Its competing phases and elements may have used one too. Put on one zero, their energies agreed within 0.13 meV per atom in nine of ten, but about one magnetic run in fifty ended in another state."}, "notes": ["A learned potential took the relaxation's first steps, and DFT finished it. No distortion of lower symmetry was looked for, except any that an order of spins or orbitals brings, so the crystal may be unstable against one.", "The hull is built from a list of measured and predicted phases of these elements, in the same method. Most of those were relaxed by a learned potential and then loosely by DFT, which in a few left the potential's cell as it was.", "In our tests the cohesive energies of 22 transition metals missed by 0.4 eV per atom on average, and a compound carries its elements' errors in proportion.", "The states at the Fermi level are averaged over about 0.1 eV.", "The formation energy is relative to fcc Ca, ferromagnetic fcc Ni and diamond Si."], "values": {"formation_energy_eV_per_atom": -0.431, "energy_above_hull_meV_per_atom": 12, "cohesive_energy_eV_per_atom": 4.06, "band_gap_eV": 0.0, "states_at_fermi_level_per_eV_per_atom": 0.38, "unenhanced_sommerfeld_coefficient_mJ_per_K2_per_mol_of_atoms": 0.89, "density_g_per_cm3": 4.03, "volume_Å3_per_atom": 18.59, "magnetic_order": "none", "dimensions_of_bonding": 3, "is_polar": true, "nearest_neighbours_Å": {"Ni–Si": 2.3, "Ca–Ni": 2.83}, "neighbours": {"Ca": "6 Ni at 2.83 to 3.05 Å, 4 Si at 3.07 to 3.42 Å and 5 Ca (1 at 3.40, 2 at 3.45 and 2 at 3.50 Å)", "Ni": "2 Si at 2.30 and 2.34 Å (154° apart), 2 Ni at 2.70 Å and 6 Ca at 2.83 to 3.05 Å", "Si": "4 Ni (2 at 2.30 and 2 at 2.34 Å) and 8 Ca at 3.07 to 3.42 Å [icosahedron]"}, "lowest_mixture_of_other_formulas": [{"formula": "CaNi2Si", "space_group": "P6_3/mmc", "share_of_atoms": 0.64, "formation_energy_eV_per_atom": -0.546, "structure_is_from": "the Materials Project"}, {"formula": "Ca6Ni2Si", "space_group": "P-3m1", "share_of_atoms": 0.36, "formation_energy_eV_per_atom": -0.259, "structure_is_from": "our own calculations"}], "energy_above_that_mixture_meV_per_atom": 12}, "structure": {"cell": {"a": 9.281, "b": 14.508, "c": 5.521}, "sites": [["Ca", "16b", 0.0827, 0.202, 0], ["Ni", "16b", 0.0944, 0.1278, 0.4909], ["Si", "8a", 0, 0, 0.2862]], "relaxed_in": "r²SCAN", "before_relaxation": {"source": "a calculated one, made by putting other elements into a structure from the Materials Project or the Crystallography Open Database and relaxing it with the learned potential PET-OMat", "space_group": "Fdd2", "cell": {"a": 9.359, "b": 14.544, "c": 5.536}, "sites": [["Ca", "16b", 0.083, 0.2014, 0], ["Ni", "16b", 0.0937, 0.128, 0.4918], ["Si", "8a", 0, 0, 0.2854]]}}, "notes_on_the_results": {"notes": ["Another structure of this formula, one from Alexandria in space group C2/c, lies 7 meV per atom above the crystal.", "No lower state came from starting with parallel spins."]}, "run_times": {"relaxation_and_ground_state": ["The learned potential PET-OMat, first guess at the structure, which DFT may not use (10 atoms): 8 s on 4 vCPUs (Intel Xeon).", "r²SCAN single point, 5 runs (10 atoms): from 17 s (192 k-points, light settings) to 41 s (480 k-points) on 4 vCPUs (AMD EPYC), summing to 2.4 min.", "r²SCAN relaxation (10 atoms, 245 k-points, 5 steps): 16 s on 16 vCPUs (AMD EPYC).", "r²SCAN single point with band energies (10 atoms, 240 k-points, bands at 195 k-points): 20 s on 16 vCPUs (AMD EPYC).", "Together these used 20 vCPU-minutes."]}}